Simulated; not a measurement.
{"formula": "Ba4CaSe5", "space_group": "R-3m", "property": "lattice thermal conductivity", "of": {"temperature_K": 600}, "method": {"name": "the phonons' Boltzmann equation with three-phonon, four-phonon and isotope scattering, and wave-like tunnelling between branches, on forces from r²SCAN+rVV10", "program": "The DFT code, phono3py 4.13 and FourPhonon 1.3, with our own scripts for the force constants", "known_error": "In our test of r²SCAN near 300 K on 44 crystals that are bonded in three dimensions, it lay typically 13% above single crystals' measured values and 50% above polycrystals', and one in ten was off by a factor of 2."}, "notes": ["Ba and Ca are ordered here on sites with like surroundings, over which a real sample may mix them at random. The conductivity is the ordered model's. Scattering by disorder is left out, so the disordered alloy's may be several times lower, above all where it mixes unlike masses.", "The conductivity is a mean over directions, for the perfect lattice as it is at 0 K, whether or not that survives to this temperature.", "The force constants were fitted to the forces in 96 randomly displaced supercells, with Born charges found by perturbation theory with r²SCAN.", "The strongest bonds set the cubic forces' share, which says little of a loosely held atom.", "The carriers' medians are weighted by the heat that each mode carries, and that of the free path needn't be the product of the other two. These medians follow whichever modes still carry the heat, so more scattering can raise them.", "Branches are counted from the lowest at each wavevector.", "The phonons' mesh has 867 wavevectors, and a listed mode's share of the heat is that of all its equivalent wavevectors together. The modes nearest Γ also stand for the longer waves that the mesh misses, so their shares, and those of the lowest frequencies, depend on the mesh. The four-phonon rates are sampled at random, so the lifetime and share of a mode that is scattered mostly that way can be far off.", "Tunnelling between branches is in the conductivity, and is left out of the shares of the heat and of the medians.", "An element's sites are numbered in the order in which the structure lists them.", "Wavevectors q are in the reciprocal axes of the conventional cell.", "The remaining notes are on the crystal's structure and ground state.", "The gap in r²SCAN+rVV10 is typically 20 to 30% too narrow, by our tests."], "values": {"conductivity_W_per_m_K": 1.8, "conductivity_by_axis_W_per_m_K": {"a": 1.9, "b": 1.9, "c": 1.7}, "isotopically_pure_conductivity_W_per_m_K": 1.8, "conductivity_in_100_nm_grains_W_per_m_K": 1.5, "conductivity_by_axis_within_one_100_nm_grain_W_per_m_K": {"a": 1.6, "b": 1.6, "c": 1.3}, "frequency_below_which_heat_is_carried_in_100_nm_grains_cm-1": {"50%": 57, "90%": 99}, "percent_of_heat_by_the_lowest_three_branches_in_100_nm_grains": 46, "lattice_thermal_diffusivity_mm2_per_s": 1.5, "isochoric_heat_capacity_MJ_per_m3_K": 1.21, "heat_carriers": {"median_free_path_nm": 11, "median_speed_km_per_s": 1.7, "median_lifetime_ps": 6.4, "percent_of_heat_capacity_that_carries_half_the_heat": 4.0}, "frequency_below_which_heat_is_carried_cm-1": {"50%": 52, "90%": 96}, "percent_of_heat_by_frequency_cm-1": {"0 to 20": 12, "20 to 40": 23, "40 to 60": 27, "60 to 80": 21, "80 to 100": 9, "100 to 120": 4, "over 120": 4}, "percent_of_heat_by_branch": {"1": 21, "2": 16, "3": 16, "4": 8, "5": 8, "6": 6, "7 to 30": 26}, "modes_that_carry_the_most_heat": [{"branch": 1, "at": "q = (0, 1/17, 1)", "equivalent_wavevectors": 6, "frequency_cm-1": 15, "speed_km_per_s": 1.9, "lifetime_ps": 82, "percent_of_heat": 2.7}, {"branch": 3, "at": "q = (0, 0, 1)", "equivalent_wavevectors": 2, "frequency_cm-1": 22, "speed_km_per_s": 3.6, "lifetime_ps": 50, "percent_of_heat": 2.7}, {"branch": 1, "at": "q = (1/17, 1/17, 0)", "equivalent_wavevectors": 6, "frequency_cm-1": 16, "speed_km_per_s": 1.8, "lifetime_ps": 91, "percent_of_heat": 2.1}, {"branch": 3, "at": "q = (1/17, 0, 0)", "equivalent_wavevectors": 6, "frequency_cm-1": 19, "speed_km_per_s": 4.1, "lifetime_ps": 13, "percent_of_heat": 1.7}, {"branch": 3, "at": "q = (1/17, 1/17, 1)", "equivalent_wavevectors": 12, "frequency_cm-1": 27, "speed_km_per_s": 1.8, "lifetime_ps": 42, "percent_of_heat": 1.6}, {"branch": 2, "at": "q = (1/17, 0, 1)", "equivalent_wavevectors": 6, "frequency_cm-1": 16, "speed_km_per_s": 2.2, "lifetime_ps": 35, "percent_of_heat": 1.5}, {"branch": 1, "at": "q = (1/17, 0, 1)", "equivalent_wavevectors": 6, "frequency_cm-1": 15, "speed_km_per_s": 2.0, "lifetime_ps": 42, "percent_of_heat": 1.5}, {"branch": 2, "at": "q = (2/17, 0, 1)", "equivalent_wavevectors": 6, "frequency_cm-1": 21, "speed_km_per_s": 1.8, "lifetime_ps": 66, "percent_of_heat": 1.3}], "heat_capacity_weighted_anharmonic_linewidth_percent_of_frequency": 3.1, "that_linewidth_without_four_phonon_scattering_percent": 1.6, "cubic_forces_at_classical_thermal_displacements_percent_of_harmonic": 28, "four_phonon_percent_of_heat_carrying_phonons_scattering": 17, "tunnelling_percent_of_conductivity": 10}, "structure": {"cell": {"a": 4.571, "c": 56.197}, "sites": [["Ba", "6c", 0, 0, 0.2013], ["Ba", "6c", 0, 0, 0.396], ["Ca", "3a", 0, 0, 0], ["Se", "3b", 0, 0, 0.5], ["Se", "6c", 0, 0, 0.0974], ["Se", "6c", 0, 0, 0.3053]], "relaxed_in": "r²SCAN+rVV10", "starting_structure": "a calculated one from the Alexandria database"}, "ground_state": {"method": "r²SCAN+rVV10", "program": "dft", "energy_above_hull_meV_per_atom": 27, "magnetic_order": "none"}, "notes_on_the_results": {"notes": ["The conductivity would be 26% higher without four-phonon scattering, and 1% lower in the relaxation-time approximation.", "Our own correction for the longest sound waves, which phono3py's mesh samples poorly, gives 6% of the conductivity.", "The grains' walls are taken to scatter every phonon. The conductivity in grains includes 0.19 W/(m K) of tunnelling, which was calculated again with the walls' scattering added to the modes' widths. The values by axis within one grain include tunnelling.", "Tunnelling isn't calculated again for the mean values without four-phonon scattering and with one isotope of each element, but is held at 0.19 W/(m K).", "By the fitted force constants, the lowest optical mode at Γ is 43 cm⁻¹, moving the atoms mostly perpendicular to c, with 70% of its kinetic energy on Ba (51% on Ba2 and 19% on Ba1) and 30% on Se (22% on Se2); and the lowest mode of the waves that double the cell, at q = (0, 0, 3/2), is 22 cm⁻¹, moving the atoms mostly perpendicular to c, with 65% of its kinetic energy on Ba (47% on Ba1 and 18% on Ba2) and 35% on Se (18% on Se2 and 14% on Se1). Under 40 cm⁻¹ the fit can be off by tens of cm⁻¹, and can hide a weak instability. A mode can be low because its atoms are heavy, so these shares needn't show which atom is held most loosely.", "A separate calculation of its harmonic spectrum, by frozen waves, found no imaginary mode at its own wavevectors."]}, "run_times": {"this_property": ["Drawing of randomly displaced supercells: 1 s on 4 vCPUs (AMD EPYC).", "r²SCAN+rVV10 single point, 98 runs: from 8 s (40 atoms, 4 k-points) to 87 s (50 atoms, 20 k-points) on 16 vCPUs, summing to 22 min.", "r²SCAN+rVV10 single point, 2 runs (30 atoms, 4 k-points): 22 to 24 s each on 4 vCPUs (AMD EPYC).", "r²SCAN DFPT permittivity and Born charges with their ground state (10 atoms, 49 k-points, further k-points of its own for the field's response): 21 s on 16 vCPUs (AMD EPYC).", "phono3py and FourPhonon, phonon Boltzmann transport with three-phonon scattering and randomly sampled four-phonon processes, after a fit of force constants to given forces (10 atoms, 867 three-phonon q-points): 2.7 min on 16 vCPUs (AMD EPYC).", "Together these used 6.7 vCPU-hours."]}}